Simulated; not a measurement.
{"formula": "C24H28B2CaN16O2", "space_group": "P-1", "property": "surface energy and band edges", "of": {"face": "(1 0 -1)", "termination": "H, with H at 0.33 Å and HN at 0.49 Å beneath it as cut"}, "method": {"name": "r²SCAN+rVV10 on a slab, with HSE06 for the band edges that are marked so", "program": "dft", "known_error": "In our tests on ten faces, ionisation energies were on average 0.4 eV off in HSE06 and 0.8 in r²SCAN, and up to 1.1 and 1.7 too low (MgO), and seven faces' affinities 0.3 and 0.4 eV off on average, and up to 0.9 and 1.2; the surface energy is untested."}, "notes": ["Layers, chains or molecules can stay where the learned potential left them, with forces under the limit, so the outer atoms' moves are unsure.", "The cut breaks only hydrogen bonds, 2.0 H···N (1.73 Å) per nm², for the two new faces together.", "The slab is bare and stoichiometric. A learned potential (PET-OMat) chose its cut and starting positions, from which r²SCAN+rVV10 relaxed it, with its middle held. A reconstruction may have been missed.", "The remaining notes are on the crystal's structure and ground state.", "The gap in r²SCAN+rVV10 is typically 20 to 30% too narrow, by our tests."], "values": {"surface_energy_J_per_m2": 0.15, "ionisation_energy_eV": 5.95, "electron_affinity_eV": 1.36, "ionisation_energy_hse06_eV": 6.39, "electron_affinity_hse06_eV": 0.92, "gap_at_face_eV": 4.59, "tensile_surface_stress_averaged_over_directions_N_per_m": 0.1, "outer_atoms_move_out_from_slab_middle_A": {"H": 0.07}}, "structure": {"cell": {"a": 9.203, "b": 9.581, "c": 10.217, "alpha": 94.24, "beta": 107.75, "gamma": 117.26}, "sites": [["Ca", "1a", 0, 0, 0], ["B", "2i", 0.2664, 0.6263, 0.3531], ["C", "2i", 0.0096, 0.1835, 0.3107], ["C", "2i", 0.0502, 0.439, 0.8071], ["C", "2i", 0.0602, 0.3374, 0.3753], ["C", "2i", 0.117, 0.3548, 0.8815], ["C", "2i", 0.1652, 0.7991, 0.2084], ["C", "2i", 0.21, 0.3465, 0.2436], ["C", "2i", 0.2944, 0.2286, 0.6655], ["C", "2i", 0.3212, 0.8466, 0.5574], ["C", "2i", 0.3705, 0.6559, 0.6249], ["C", "2i", 0.3858, 0.8782, 0.7023], ["C", "2i", 0.3976, 0.2597, 0.587], ["C", "2i", 0.4455, 0.7038, 0.1912], ["O", "2i", 0.29, 0.1386, 0.0167], ["N", "2i", 0.0192, 0.7949, 0.1284], ["N", "2i", 0.1047, 0.1902, 0.2281], ["N", "2i", 0.1315, 0.6601, 0.2502], ["N", "2i", 0.1891, 0.4419, 0.3321], ["N", "2i", 0.3102, 0.7028, 0.5078], ["N", "2i", 0.3941, 0.2515, 0.8047], ["N", "2i", 0.4168, 0.7582, 0.7439], ["N", "2i", 0.4355, 0.6976, 0.3206], ["H", "2i", 0.016, 0.3807, 0.4468], ["H", "2i", 0.089, 0.9304, 0.6825], ["H", "2i", 0.1157, 0.5585, 0.7906], ["H", "2i", 0.1564, 0.1928, 0.631], ["H", "2i", 0.2534, 0.3909, 0.9388], ["H", "2i", 0.2807, 0.9115, 0.4868], ["H", "2i", 0.3015, 0.3943, 0.1912], ["H", "2i", 0.2976, 0.9007, 0.2385], ["H", "2i", 0.3255, 0.1809, 0.9387], ["H", "2i", 0.333, 0.6747, 0.0968], ["H", "2i", 0.3666, 0.2538, 0.4753], ["H", "2i", 0.3776, 0.5462, 0.6185], ["H", "2i", 0.4022, 0.1825, 0.1004], ["H", "2i", 0.408, 0.9771, 0.7787]], "relaxed_in": "r²SCAN+rVV10", "starting_structure": "a measured one from the Crystallography Open Database", "slab": {"atoms": 219, "thickness_A": 22.3, "surface_cell": {"a": 9.58, "b": 11.33, "gamma": 66.0}}}, "ground_state": {"method": "r²SCAN+rVV10", "program": "dft", "energy_above_hull_meV_per_atom": 175, "magnetic_order": "none"}, "run_times": {"this_property": ["The learned potential PET-OMat, first guess at the structure, which DFT may not use (73 atoms): 29 s on 4 vCPUs (Intel Xeon).", "The learned potential PET-OMat, screening and relaxations of candidate slabs, 6 runs: from 6 s (at most 128 atoms) to 11 min (at most 200 atoms, 9 faces) on 16 vCPUs, summing to 23 min.", "r²SCAN+rVV10 relaxation in a fixed cell, 6 runs (4 k-points, cell with vacuum): from 94 s (146 atoms, 8 steps) to 5.2 min (219 atoms, 14 steps) on 16 vCPUs (Intel Xeon), summing to 18 min.", "r²SCAN+rVV10 single point, 12 runs: from 16 s (73 atoms, 24 k-points) to 1.9 min (219 atoms, 6 k-points, cell with vacuum) on 16 vCPUs (Intel Xeon), summing to 12 min.", "r²SCAN+rVV10 single point with band energies, 5 runs: from 12 s (73 atoms, 8 k-points, bands at 1 k-point) to 4.4 min (219 atoms, 6 k-points, bands at 14 k-points, cell with vacuum) on 16 vCPUs, summing to 10 min.", "HSE06 single point with band energies (73 atoms, 8 k-points, bands at 1 k-point): 36 s on 32 vCPUs (Intel Xeon).", "HSE06 single point, 3 runs (146 atoms, cell with vacuum): from 2.4 min to 4.1 min (both of those: 2 k-points) on 16 vCPUs (Intel Xeon), summing to 10 min.", "Together these used 20 vCPU-hours.", "These runs were for 3 cuts of its faces together."]}}